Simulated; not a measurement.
{"step": "SiH3Cl* → SiH2Cl* + H*", "face": "NiSi(111)", "about": "Part of a network of reactions for the thermal atomic layer deposition of NiSi on itself. The slab was cut from the crystal at rev-vdW-DF2's lattice (a = 5.156, b = 3.364, c = 5.600 Å), and is 8.2 Å thick, with its lowest 57% of atoms held and Ni and Si outermost. In rev-vdW-DF2 it had the lowest surface energy, by only 1 to 3%, of 39 endings of 9 low-index faces that aren't polar, each in its smallest cell, at chemical potentials midway between those of the film's equilibria with its two neighbouring solids. In rev-vdW-DF2's tests of this slab with Cl, CO and an adatom, a finer k-mesh than the energies' moved an energy of adsorption by up to 0.01 eV (0.8%), a wider cell (where the site was the same) by 0.009 eV (0.7%), and more held layers by 0.03 eV (2.3%), where the percentages are of those energies' mean size.", "method": "Plane-wave PAW DFT in our DFT code. rev-vdW-DF2 made the structures and vibrations, from starts that learned potentials proposed, and r²SCAN+rVV10, optB88-vdW and RPBE are single points on those structures. optB88-vdW is close kin to rev-vdW-DF2, so their agreement shows little, and RPBE has no dispersion, so it binds large fragments too weakly. A star marks what is adsorbed. Each fragment is alone in its cell on a clean face, where a film that grows is crowded and rough. Energies are electronic, with no zero-point energy unless they say so. The slab is Ni42Si48, with its lowest 51 atoms held, in a cell of 1.16 nm² by 25 Å, with a dipole correction. Its k-mesh is 2×2 shifted for structures and 3×3 shifted for energies, which are extrapolated from a Gaussian smearing of 0.2 eV. Each energy had a search for lower electronic states. rev-vdW-DF2's also tested for a magnet, and the other methods have spin only where it found one. Wavenumbers are with the slab held still, so by the reduced mass the stretch of a bond to one of its atoms is too low, by up to about half where that atom is much the lighter. Reactants and products are each at their lowest found, and apart, from runs that aren't among those timed here. For a metal complex that any cycle doses, a whole silane, H2, O2, O3 and N2O, that is only among the forms in which it lands from the gas. Free molecules and solids were relaxed in rev-vdW-DF2 too, in cells and meshes of their own, and each method has one cutoff for them and the slab. Atoms count as bonded within 1.22 times the sum of their covalent radii plus 0.1 Å, and hollows of different stacking aren't told apart.", "search": "The learned potential PET-MAD began 18 scans and 40 guesses with the bonds half made, and refined the lowest, which it also tried at 24 other places. Another learned potential climbed from 32 copies of the lowest tops. DFT tried 4 of the lowest paths, and a lower one may exist. Moves between sites and conformers are taken to be faster than the step. One calculator jumped between all these structures, which is the likely cause of any warning on its trajectory's energy.", "known_errors": ["Against 15 barriers of small molecules on Ru, Rh, Ir and NiAl, derived from measurements (three are those of functionals that match molecular beams, one of them RPBE), the mean absolute error was 0.41 eV (46% of the mean size) in rev-vdW-DF2, 0.50 (55%) in r²SCAN+rVV10, 0.35 (39%) in optB88-vdW and 0.16 (18%) in RPBE. On average rev-vdW-DF2 put the 7 from the gas 0.56 eV (77%) too low, the 5 splittings on the surface 0.29 eV (31%) too low and the 3 recombinations 0.28 eV (22%) too high. In rev-vdW-DF2, 29 differences between them of over 0.2 eV (0.87 on average) were 58% off, and 86% had the right sign. So rev-vdW-DF2 missed our pass mark (0.2 eV and 25%, with differences under 50% off and 85% right in sign). RPBE met it. Trends between faces are barely tested. No measured case had a halogen, a precursor or a large ligand, or was on Mo or a silicide.", "A random 162 steps were searched again on PET-MAD alone, about three times as hard and from another seed. In rev-vdW-DF2 its top was over 0.1 eV lower (about 14% of a typical barrier) in 24, and that much higher in 11. Only 10 of the lower ones were converged saddles that lead to the products, and those were at most 0.5 eV lower.", "As a test of the program alone, VASP made r²SCAN+rVV10 single points on the same structures for 1099 steps of smaller fragments without spin. Its barriers differed from our DFT code's by a mean 0.004 eV (0.6% of their mean size), and by at most 0.03."], "outcome": "The top is a saddle that was converged on DFT's forces, with a negative curvature along its mode. DFT relaxations from its two sides gave the structures before and after it. Those could stop at 0.05 eV/Å, so either may be a shelf and no true minimum. The saddle's mode hardly changes the reacting Si–H distance, so it's mainly another motion, such as a turn, a slide or an approach to the slab.", "top_above_the_reactants_eV": {"rev-vdW-DF2": 0.17, "r²SCAN+rVV10": 0.14, "optB88-vdW": 0.22, "RPBE": 0.27, "range": "0.13 eV, 65% of their mean size (0.08 eV without RPBE)"}, "top_above_the_free_molecule_eV": {"rev-vdW-DF2": -0.18, "r²SCAN+rVV10": -0.23, "optB88-vdW": -0.19, "RPBE": 0.45, "range": "0.68 eV, 259% of their mean size (0.05 eV without RPBE)", "signs": "differ, but only by RPBE's"}, "reaction_energy_eV": {"rev-vdW-DF2": -1.26, "r²SCAN+rVV10": -1.47, "optB88-vdW": -1.24, "RPBE": -1.21, "range": "0.26 eV, 20% of their mean size (0.23 eV without RPBE)", "signs": "agree"}, "rates": {"about": "By transition-state theory, at kT/h over the highest in free energy of the top and the two sides, with no tunnelling, diffusion or count of equivalent paths. Where two fragments meet, a constant is per site, and is to be multiplied by both coverages. The adsorbate's atoms vibrate harmonically on a rigid slab, with imaginary modes and those under 50 cm⁻¹ raised to that, which understates the entropy of what is loosely bound.", "°C": [200, 300, 400], "forward": {"rev-vdW-DF2_zero_point_change_to_the_top_eV": -0.01, "rev-vdW-DF2_prefactor_over_the_top_at_300_°C_per_s": "3.4e+11", "log10_rate_constant_per_s": {"rev-vdW-DF2": [9.8, 10.1, 10.3], "r²SCAN+rVV10": [10.2, 10.4, 10.6], "optB88-vdW": [9.3, 9.6, 9.9], "RPBE": [8.8, 9.3, 9.6], "range": [1.4, 1.1, 1.0], "range_without_RPBE": [0.9, 0.8, 0.7]}}, "backward": {"rev-vdW-DF2_zero_point_change_to_the_top_eV": 0.0, "rev-vdW-DF2_prefactor_over_the_top_at_300_°C_per_s": "5.1e+12", "log10_rate_constant_per_s": {"rev-vdW-DF2": [-2.5, 0.1, 2.0], "r²SCAN+rVV10": [-4.4, -1.4, 0.7], "optB88-vdW": [-2.9, -0.2, 1.8], "RPBE": [-3.0, -0.3, 1.7], "range": [1.9, 1.5, 1.3], "range_without_RPBE": [1.9, 1.5, 1.3]}}, "from_the_gas": {"about": "Of an ideal gas that is trapped at every collision, and then either leaves or takes this step, on 15 sites a nm².", "collisions_per_site_and_s_at_10_Pa": [9900.0, 9000.0, 8300.0], "log10_chance_per_collision": {"rev-vdW-DF2": [-1.8, -2.0, -2.1], "r²SCAN+rVV10": [-1.3, -1.6, -1.7], "optB88-vdW": [-1.8, -1.9, -2.1], "RPBE": [-8.5, -7.5, -6.8], "range": [7.2, 5.9, 5.1], "range_without_RPBE": [0.5, 0.4, 0.4]}}}, "in_rev-vdW-DF2": {"apart": {"SiH3Cl*": "no bond to the slab", "H*": "H to 1 Si", "SiH2Cl*": "Si to 1 Si"}, "along_the_path": {"before": {"eV_against_the_top_on_the_structures_mesh": -0.16, "parting_Si1–H2_Å": 1.49, "bonded": "no bond to the slab"}, "top": {"eV_against_the_top_on_the_structures_mesh": 0.0, "parting_Si1–H2_Å": 1.5, "bonded": "H to 1 Ni"}, "after": {"eV_against_the_top_on_the_structures_mesh": -0.97, "parting_Si1–H2_Å": 3.22, "bonded": "Si to 1 Ni and 1 Si; H to 1 Si; H to 1 Ni"}}, "at_the_top": {"bonds_to_the_slab_Å": {"H3–Ni(s)": [1.74]}, "own_bonds_Å": {"Si1–H2": 1.5, "Si1–H3": 1.55, "Si1–H4": 1.49, "Si1–Cl5": 2.06}, "bader_charge_e": -0.02, "bader_charges_e": {"Si1": 2.61, "H2": -0.65, "H3": -0.61, "H4": -0.63, "Cl5": -0.75}, "work_function_eV": {"clean": 4.92, "with_it": 4.73}, "d_band_centre_of_the_bonded_atoms_when_clean_eV": -2.02, "largest_move_of_a_slab_atom_Å": 0.15, "wavenumbers_cm-1": "52i 23 32 70 119 407 510 563 667 798 883 1062 1741 2081 2157", "structure_Å": "Si1 0.00 0.00 2.47; H2 1.23 -0.54 1.82; H3 -1.29 0.15 1.64; H4 -0.41 -0.87 3.61; Cl5 0.43 1.90 3.16; Ni(s) -1.28 0.10 -0.10"}}, "notes": ["SiH3Cl* is taken as it lands from the gas, with no full bond from its Si to the slab. A form with one may be much lower, and may be the one in which it lands on another face.", "In RPBE the reactant lies above the free molecule at this structure, so that method's rates here mean little."], "run_times": ["a search for a fragment's poses with the learned potential PET-MAD (95 atoms): 294 s on 16 vCPUs (AMD EPYC).", "a search for a step's saddles with the learned potential PET-MAD (95 atoms): 2,940 s on 16 vCPUs (AMD EPYC).", "rev-vdW-DF2 search for a saddle and its ends in our DFT code, with the learned potential PET-MAD choosing the steps, 2 runs (95 atoms): 659 to 830 s each on 16 vCPUs (AMD EPYC).", "rev-vdW-DF2 relaxation of a slab in our DFT code (90 atoms): 40 s on 16 vCPUs (AMD EPYC).", "rev-vdW-DF2 single point on a slab in our DFT code, with a search for lower electronic states, 3 runs (90 to 95 atoms): 27 to 303 s each on 16 vCPUs (AMD EPYC).", "r²SCAN+rVV10 single point on a slab in our DFT code, with a search for lower electronic states, 2 runs (90 to 95 atoms): 126 to 226 s each on 16 vCPUs (AMD EPYC).", "optB88-vdW single point on a slab in our DFT code, with a search for lower electronic states, 2 runs (90 to 95 atoms): 44 to 69 s each on 16 vCPUs (AMD EPYC).", "RPBE single point on a slab in our DFT code, with a search for lower electronic states, 2 runs (90 to 95 atoms): 29 to 52 s each on 16 vCPUs (AMD EPYC).", "searches for saddles and their ends with a learned potential, and not DFT (95 atoms): 20 s on one shared H100.", "rev-vdW-DF2 force constants of an adsorbate by finite differences in our DFT code (95 atoms): 651 s on 16 vCPUs (AMD EPYC)."]}